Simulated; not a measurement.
{"material": "amorphous Ge₂₄Sb₁₉Se₄₄S₁₃", "nominal_atomic_percent": {"Ge": 24.0, "S": 13.0, "Sb": 19.0, "Se": 44.0}, "how_its_cells_were_made": "A learned potential (a NEP) cooled 6 melts of about 100 atoms (starting temperature 1200 K) at 0.7 K/ps, under 0.3 GPa, and another, PET-MAD, annealed them. VASP, in r²SCAN+rVV10 without spin, then relaxed each glass's atoms and volume at 0 K. The melts were cooled under a load, which was chosen to bring six trial glasses near their measured densities. So fast a quench leaves more disorder than a real glass has, and the composition may really crystallise or unmix.", "cell": "Number 4 of 6. One cell's values scatter about the glass's.", "atoms_in_the_cell": {"Ge": 25, "S": 13, "Sb": 20, "Se": 45}, "structure": {"method": "A learned potential's quench, last relaxed in r²SCAN+rVV10 by our DFT code.", "cubic_cell_side_angstrom": 14.295, "positions_angstrom": {"Ge": [[8.34, 12.94, 10.59], [1.15, 13.3, 10.92], [10.69, 5.11, 11.02], [11.3, 13.5, 0.3], [7.42, 0.3, 7.69], [12.84, 14.17, 11.41], [7.57, 11.84, 3.66], [4.79, 14.08, 9.92], [11.82, 1.9, 10.25], [11.4, 10.95, 11.0], [1.84, 5.03, 2.25], [8.59, 5.89, 13.98], [2.64, 6.78, 9.18], [3.17, 10.42, 8.86], [7.68, 0.89, 4.05], [4.48, 9.65, 3.98], [0.28, 8.82, 10.6], [2.24, 10.47, 12.77], [11.65, 6.95, 4.55], [3.27, 0.14, 13.15], [13.28, 12.44, 2.98], [11.43, 2.42, 7.81], [9.54, 7.26, 5.65], [10.72, 10.2, 3.73], [9.56, 3.94, 4.81]], "S": [[3.31, 11.6, 10.74], [9.62, 11.49, 2.33], [9.32, 2.28, 3.33], [1.65, 12.87, 13.3], [10.98, 13.02, 12.09], [9.9, 6.96, 7.83], [14.23, 10.44, 12.07], [12.33, 11.39, 4.76], [11.62, 8.35, 2.79], [6.95, 5.66, 8.66], [1.18, 12.4, 3.36], [9.52, 0.07, 8.97], [9.39, 10.99, 9.66]], "Sb": [[0.22, 0.21, 6.64], [10.57, 2.47, 14.07], [3.18, 11.69, 6.47], [3.95, 0.98, 4.76], [5.21, 5.32, 0.58], [9.98, 9.12, 13.3], [8.52, 8.06, 10.97], [1.5, 10.72, 1.5], [10.65, 12.52, 7.75], [5.08, 4.13, 8.05], [11.68, 8.68, 7.9], [6.48, 9.73, 1.21], [0.82, 8.38, 3.06], [3.93, 3.37, 13.13], [6.53, 10.09, 11.7], [6.09, 7.47, 7.27], [0.35, 2.57, 4.75], [0.78, 1.3, 2.11], [6.45, 1.94, 12.49], [0.26, 4.22, 8.86]], "Se": [[6.15, 2.33, 5.13], [4.66, 8.52, 9.38], [2.34, 1.22, 11.3], [11.63, 4.68, 3.84], [12.74, 12.17, 9.21], [10.91, 5.87, 13.43], [2.06, 7.14, 1.13], [12.68, 4.32, 7.14], [6.36, 1.91, 9.87], [12.66, 7.49, 10.03], [1.91, 7.45, 11.53], [2.76, 3.07, 5.62], [7.58, 4.17, 0.98], [12.56, 0.41, 2.87], [9.19, 9.61, 5.51], [9.8, 2.7, 11.5], [4.18, 6.04, 6.4], [8.31, 11.17, 13.33], [5.5, 10.73, 5.88], [9.11, 0.51, 0.29], [3.68, 4.75, 10.13], [3.74, 1.51, 0.73], [0.48, 3.61, 0.88], [5.82, 7.97, 3.06], [4.2, 11.23, 2.25], [9.26, 3.13, 7.07], [5.13, 8.82, 13.49], [7.35, 5.96, 11.99], [13.08, 11.2, 1.0], [6.52, 12.51, 8.82], [0.42, 1.57, 8.82], [6.62, 13.85, 2.47], [13.08, 3.88, 11.07], [7.96, 5.75, 4.72], [11.87, 0.48, 6.4], [2.55, 8.75, 4.97], [12.82, 1.14, 13.62], [5.51, 13.71, 12.55], [3.74, 14.16, 7.17], [0.95, 9.62, 8.46], [4.09, 4.28, 2.71], [0.73, 5.44, 4.24], [8.63, 7.89, 0.99], [13.3, 7.62, 6.11], [8.55, 13.48, 5.47]]}}, "density": {"method": "The volume that VASP's r²SCAN+rVV10 gave after the learned potential's quench.", "known_error": "It was about 4% under the measured density in 32 chalcogenide glasses and films.", "g_per_cm3": 4.67}, "thermal_conductivity": {"method": "Calculated by the harmonic theory of Allen and Feldman, in r²SCAN+rVV10 without spin, by our plane-wave PAW DFT code. That relaxed the cell's atoms again at its volume, to 0.003 eV/Å, and found its force constants by perturbation theory, at 300 eV and Γ. They were interpolated to 4×4×4 wavevectors, with the long-ranged forces of the Born charges. A mode's diffusivity sums its couplings to the others by the heat flux, and we gave that sum's delta function a Gaussian's standard deviation of 0.4 meV, which is four spacings of the lower half of the modes. The modes have Bose–Einstein statistics, and the structure is frozen at every temperature. Anharmonicity, the long free paths of sound waves, any electrons' heat and a film's interfaces are left out.", "known_error": "It usually reads low, and it failed its check on changes. For about 35 chalcogenide glasses and films at room temperature, it gave a median of about 0.75 of the measured value, and 0.6 to 1.15 for eight in ten. Most bulk selenides read about 0.7, as did Ge₂Sb₂Te₅, the best-measured film, while one laboratory's films and two Te-rich glasses mostly read high. It followed the changes among bulk Ge–Ga–Se glasses, but among like tellurides it did worse than assuming none. Other temperatures are unchecked, and many such glasses soften or crystallise below 600 K.", "at_300_k_w_per_m_k": 0.156, "along_x_y_and_z_at_300_k_w_per_m_k": [0.153, 0.17, 0.143], "by_temperature_w_per_m_k": {"100 K": 0.138, "150 K": 0.148, "200 K": 0.152, "250 K": 0.154, "300 K": 0.156, "400 K": 0.157, "500 K": 0.157, "600 K": 0.158}}, "dielectric_response": {"method": "Perturbation theory in r²SCAN+rVV10 by our DFT code, on one shifted k-point, with the ions' part from the harmonic modes at Γ. One soft mode can dominate that part in a cell.", "known_error": "These weren't checked against measurements, and defect levels in a quenched cell's gap can inflate them. In 99 chalcogenide cells the electronic constant was a median 6% above that of a method in VASP, and the static one 9%.", "electronic_dielectric_constant": 9.44, "static_dielectric_constant": 19.1, "mean_born_charges_e": {"Ge": 2.5, "S": -2.17, "Sb": 2.27, "Se": -1.77}}, "run_times": ["r²SCAN+rVV10 relaxation, perturbation theory with a field and Allen–Feldman sums in our DFT code (103 atoms): 1,195 s on 16 vCPUs (AMD EPYC)."]}